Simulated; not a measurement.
{"formula": "Sc3AlO6", "space_group": "Cmc2_1", "property": "infrared spectrum", "method": {"name": "r²SCAN, from the harmonic vibrations at Γ and the Born charges", "program": "dft", "known_error": "In our tests of r²SCAN on 200 measured infrared and Raman lines of 41 crystals, half of the frequencies were within 1.6% and nine in ten within 7%, soft ones worst, but no intensity was compared with a measurement."}, "notes": ["By symmetry, the optical modes are 13A2, seen in Raman spectra alone; and 16A1 + 12B1 + 16B2, seen in both Raman and infrared spectra.", "Only a few kinds of bond are examined in naming a mode's motion, so it may also stretch others.", "The lines are at their harmonic, transverse frequencies. Stability away from Γ wasn't calculated. Intensities are areas, averaged over directions and for a mole of the formula as it's written. A relative one has the largest as 100, and is null where symmetry forbids the line. Brackets give the direction of the field that is absorbed. Only the main shares of the kinetic energy are given.", "The remaining notes are on the crystal's structure and ground state.", "The gap in r²SCAN is typically 20 to 30% too narrow, by our tests."], "caution": "Some of these results are doubtful; see the notes after them.", "structure": {"cell": {"a": 8.264, "b": 10.385, "c": 5.065}, "sites": [["Sc", "4a", 0, 0.1003, 0], ["Sc", "8b", 0.192, 0.3962, 0.0557], ["Al", "4a", 0, 0.3023, 0.585], ["O", "4a", 0, 0.2861, 0.2408], ["O", "4a", 0, 0.4574, 0.7288], ["O", "8b", 0.1595, 0.2305, 0.7631], ["O", "8b", 0.1618, 0.0227, 0.2779]], "relaxed_in": "r²SCAN", "starting_structure": "a calculated one from the Alexandria database"}, "values": {"infrared_active_lines": 44, "strongest_line_cm-1": 290, "its_intensity_km_per_mol": 975, "total_intensity_km_per_mol": 9564, "highest_polar_longitudinal_frequency_cm-1": 848, "lines": [{"frequency_cm-1": 129, "symmetry": "A2", "relative_intensity": null, "raman_active": true, "kinetic_energy": "Sc 54%, O 31%"}, {"frequency_cm-1": 167, "symmetry": "B1 (∥ a)", "relative_intensity": 3, "raman_active": true, "kinetic_energy": "Sc 78%, O 20%"}, {"frequency_cm-1": 168, "symmetry": "A1 (∥ c)", "relative_intensity": 15, "raman_active": true, "kinetic_energy": "O 76%, Sc 21%", "motion": "stretches Sc–O"}, {"frequency_cm-1": 177, "symmetry": "A2", "relative_intensity": null, "raman_active": true, "kinetic_energy": "O 52%, Sc 47%", "motion": "stretches Sc–O"}, {"frequency_cm-1": 195, "symmetry": "A1 (∥ c)", "relative_intensity": 8, "raman_active": true, "kinetic_energy": "Sc 43%, O 40%, Al 17%"}, {"frequency_cm-1": 198, "symmetry": "B1 (∥ a)", "relative_intensity": 3, "raman_active": true, "kinetic_energy": "Sc 76%, O 21%"}, {"frequency_cm-1": 202, "symmetry": "B2 (∥ b)", "relative_intensity": 7, "raman_active": true, "kinetic_energy": "Sc 84%"}, {"frequency_cm-1": 212, "symmetry": "A2", "relative_intensity": null, "raman_active": true, "kinetic_energy": "Sc 70%, O 27%"}, {"frequency_cm-1": 231, "symmetry": "A1 (∥ c)", "relative_intensity": 3, "raman_active": true, "kinetic_energy": "Sc 65%, O 22%"}, {"frequency_cm-1": 235, "symmetry": "A1 (∥ c)", "relative_intensity": 2, "raman_active": true, "kinetic_energy": "Sc 86%"}, {"frequency_cm-1": 236, "symmetry": "A2", "relative_intensity": null, "raman_active": true, "kinetic_energy": "Sc 74%"}, {"frequency_cm-1": 241, "symmetry": "B2 (∥ b)", "relative_intensity": 10, "raman_active": true, "kinetic_energy": "Sc 81%"}, {"frequency_cm-1": 252, "symmetry": "B1 (∥ a)", "relative_intensity": 18, "raman_active": true, "kinetic_energy": "O 62%, Sc 26%"}, {"frequency_cm-1": 255, "symmetry": "B2 (∥ b)", "relative_intensity": 5, "raman_active": true, "kinetic_energy": "O 43%, Al 29%, Sc 28%", "motion": "shifts AlO₄ groups"}, {"frequency_cm-1": 258, "symmetry": "B1 (∥ a)", "relative_intensity": 79, "raman_active": true, "kinetic_energy": "O 63%, Sc 29%", "motion": "stretches Sc–O"}, {"frequency_cm-1": 268, "symmetry": "A2", "relative_intensity": null, "raman_active": true, "kinetic_energy": "Sc 46%, O 43%"}, {"frequency_cm-1": 290, "symmetry": "B2 (∥ b)", "relative_intensity": 100, "raman_active": true, "kinetic_energy": "Sc 54%, O 33%", "motion": "stretches Sc–O"}, {"frequency_cm-1": 296, "symmetry": "A2", "relative_intensity": null, "raman_active": true, "kinetic_energy": "O 52%, Sc 46%"}, {"frequency_cm-1": 299, "symmetry": "A1 (∥ c)", "relative_intensity": 0, "raman_active": true, "kinetic_energy": "O 75%"}, {"frequency_cm-1": 323, "symmetry": "A1 (∥ c)", "relative_intensity": 26, "raman_active": true, "kinetic_energy": "O 52%, Sc 44%"}, {"frequency_cm-1": 326, "symmetry": "B1 (∥ a)", "relative_intensity": 21, "raman_active": true, "kinetic_energy": "O 87%", "motion": "stretches Sc–O"}, {"frequency_cm-1": 332, "symmetry": "B2 (∥ b)", "relative_intensity": 14, "raman_active": true, "kinetic_energy": "Sc 83%"}, {"frequency_cm-1": 351, "symmetry": "A2", "relative_intensity": null, "raman_active": true, "kinetic_energy": "O 73%, Sc 26%", "motion": "stretches Sc–O"}, {"frequency_cm-1": 361, "symmetry": "A1 (∥ c)", "relative_intensity": 83, "raman_active": true, "kinetic_energy": "O 50%, Sc 43%", "motion": "stretches Sc–O"}, {"frequency_cm-1": 368, "symmetry": "B2 (∥ b)", "relative_intensity": 61, "raman_active": true, "kinetic_energy": "O 75%"}, {"frequency_cm-1": 373, "symmetry": "B1 (∥ a)", "relative_intensity": 20, "raman_active": true, "kinetic_energy": "O 88%"}, {"frequency_cm-1": 379, "symmetry": "A2", "relative_intensity": null, "raman_active": true, "kinetic_energy": "O 85%", "motion": "stretches Sc–O"}, {"frequency_cm-1": 383, "symmetry": "A1 (∥ c)", "relative_intensity": 0, "raman_active": true, "kinetic_energy": "O 73%, Sc 20%", "motion": "stretches Sc–O"}, {"frequency_cm-1": 397, "symmetry": "B2 (∥ b)", "relative_intensity": 10, "raman_active": true, "kinetic_energy": "O 60%, Sc 34%", "motion": "stretches Sc–O"}, {"frequency_cm-1": 399, "symmetry": "B1 (∥ a)", "relative_intensity": 0, "raman_active": true, "kinetic_energy": "Sc 55%, O 34%"}, {"frequency_cm-1": 406, "symmetry": "B1 (∥ a)", "relative_intensity": 95, "raman_active": true, "kinetic_energy": "O 66%, Sc 26%", "motion": "bends AlO₄ groups"}, {"frequency_cm-1": 408, "symmetry": "A1 (∥ c)", "relative_intensity": 92, "raman_active": true, "kinetic_energy": "O 52%, Sc 43%", "motion": "stretches Sc–O"}, {"frequency_cm-1": 411, "symmetry": "A2", "relative_intensity": null, "raman_active": true, "kinetic_energy": "O 89%", "motion": "stretches Sc–O"}, {"frequency_cm-1": 421, "symmetry": "B2 (∥ b)", "relative_intensity": 5, "raman_active": true, "kinetic_energy": "O 90%", "motion": "stretches Sc–O"}, {"frequency_cm-1": 432, "symmetry": "B2 (∥ b)", "relative_intensity": 40, "raman_active": true, "kinetic_energy": "O 59%, Sc 32%", "motion": "stretches Sc–O"}, {"frequency_cm-1": 435, "symmetry": "B1 (∥ a)", "relative_intensity": 6, "raman_active": true, "kinetic_energy": "O 86%", "motion": "turns AlO₄ groups"}, {"frequency_cm-1": 440, "symmetry": "A1 (∥ c)", "relative_intensity": 13, "raman_active": true, "kinetic_energy": "O 53%, Sc 38%"}, {"frequency_cm-1": 440, "symmetry": "A2", "relative_intensity": null, "raman_active": true, "kinetic_energy": "O 90%"}, {"frequency_cm-1": 460, "symmetry": "B1 (∥ a)", "relative_intensity": 35, "raman_active": true, "kinetic_energy": "O 84%", "motion": "stretches Sc–O"}, {"frequency_cm-1": 467, "symmetry": "A1 (∥ c)", "relative_intensity": 4, "raman_active": true, "kinetic_energy": "O 91%"}, {"frequency_cm-1": 470, "symmetry": "B2 (∥ b)", "relative_intensity": 2, "raman_active": true, "kinetic_energy": "O 93%", "motion": "stretches Sc–O"}, {"frequency_cm-1": 501, "symmetry": "A2", "relative_intensity": null, "raman_active": true, "kinetic_energy": "O 85%", "motion": "bends AlO₄ groups"}, {"frequency_cm-1": 508, "symmetry": "A1 (∥ c)", "relative_intensity": 25, "raman_active": true, "kinetic_energy": "O 65%, Al 29%", "motion": "bends AlO₄ groups"}, {"frequency_cm-1": 559, "symmetry": "B2 (∥ b)", "relative_intensity": 4, "raman_active": true, "kinetic_energy": "O 72%, Sc 16%", "motion": "bends AlO₄ groups"}, {"frequency_cm-1": 573, "symmetry": "B1 (∥ a)", "relative_intensity": 0, "raman_active": true, "kinetic_energy": "O 76%, Al 17%", "motion": "stretches Sc–O"}, {"frequency_cm-1": 579, "symmetry": "B2 (∥ b)", "relative_intensity": 0, "raman_active": true, "kinetic_energy": "O 87%", "motion": "stretches Sc–O"}, {"frequency_cm-1": 630, "symmetry": "A1 (∥ c)", "relative_intensity": 8, "raman_active": true, "kinetic_energy": "O 88%", "motion": "stretches Sc–O"}, {"frequency_cm-1": 638, "symmetry": "A2", "relative_intensity": null, "raman_active": true, "kinetic_energy": "O 97%", "motion": "stretches Sc–O"}, {"frequency_cm-1": 675, "symmetry": "B2 (∥ b)", "relative_intensity": 0, "raman_active": true, "kinetic_energy": "O 91%", "motion": "stretches Sc–O"}, {"frequency_cm-1": 692, "symmetry": "A1 (∥ c)", "relative_intensity": 17, "raman_active": true, "kinetic_energy": "O 93%", "motion": "stretches Al–O"}, {"frequency_cm-1": 706, "symmetry": "B2 (∥ b)", "relative_intensity": 3, "raman_active": true, "kinetic_energy": "O 89%", "motion": "stretches Al–O"}, {"frequency_cm-1": 712, "symmetry": "B1 (∥ a)", "relative_intensity": 51, "raman_active": true, "kinetic_energy": "O 75%, Al 24%", "motion": "stretches Al–O antisymmetrically"}, {"frequency_cm-1": 716, "symmetry": "B2 (∥ b)", "relative_intensity": 50, "raman_active": true, "kinetic_energy": "O 68%, Al 31%", "motion": "stretches Al–O antisymmetrically"}, {"frequency_cm-1": 738, "symmetry": "A1 (∥ c)", "relative_intensity": 0, "raman_active": true, "kinetic_energy": "O 59%, Al 38%", "motion": "stretches Al–O antisymmetrically"}, {"frequency_cm-1": 745, "symmetry": "A2", "relative_intensity": null, "raman_active": true, "kinetic_energy": "O 65%, Al 34%", "motion": "stretches Al–O antisymmetrically"}, {"frequency_cm-1": 777, "symmetry": "A1 (∥ c)", "relative_intensity": 41, "raman_active": true, "kinetic_energy": "O 63%, Al 36%", "motion": "stretches Al–O antisymmetrically"}, {"frequency_cm-1": 801, "symmetry": "B2 (∥ b)", "relative_intensity": 0, "raman_active": true, "kinetic_energy": "O 66%, Al 32%", "motion": "stretches Al–O antisymmetrically"}]}, "ground_state": {"method": "r²SCAN", "program": "dft", "energy_above_hull_meV_per_atom": 73, "magnetic_order": "none"}, "notes_on_the_results": {"notes": ["The second strongest line, at 406 cm⁻¹, is 95% as strong as the strongest, so a small error could make them change places.", "The Born charges, as means over directions and each element's atoms, are 3.75 for Sc, 2.65 for Al and −2.32 for O. A line's dipole needn't follow from the mean Born charges, since their principal values run from −3.02 to −1.85 for O.", "The remaining notes are on the crystal's structure and ground state.", "The crystal lies 73 meV per atom above another structure of this formula, one from Alexandria in space group R-3."]}, "run_times": {"this_property": ["r²SCAN DFPT Γ-point phonons, permittivity and Born charges with their ground state (20 atoms, 48 k-points, further k-points of its own for the field's response): 32 s on 16 vCPUs (AMD EPYC)."]}}